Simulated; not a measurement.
{"formula": "C8H12Cl3N5Os", "space_group": "C2/c", "property": "Mössbauer parameters", "of": {"nucleus": "189Os"}, "method": {"name": "r²SCAN+rVV10", "program": "dft", "known_error": "These runs use's own PAW data, which differ from the ground state's."}, "notes": ["The parameters are for atoms at rest. Velocities are for the γ ray of 36.2 keV. The coupling is eQVzz, for the ground level's tabulated quadrupole moment Q of +860 mb (Stone, IAEA, INDC(NDS)-0833, 2021).", "The isomer shift is against a source of ¹⁸⁹Ir, from the density at the nucleus by a straight line that is fitted to the measured shifts of 5 sites. So few sites, none of them in an alloy, make the known error itself unsure, and three of them are complex ions, which we calculated in salts of our own choice. We haven't compared this nucleus's calculated couplings with measured ones.", "Spin–orbit coupling is left out, which can move the gradients at and beside Os. In our tests it moved some heavy elements' by next to nothing, and Bi's in Bi₂Se₃ by over half.", "The remaining notes are on the crystal's structure and ground state.", "In a crystal of molecules, the gap in r²SCAN+rVV10 was typically 35 to 45% narrower than by G₀W₀ in our tests."], "structure": {"cell": {"a": 9.885, "b": 15.028, "c": 8.66, "beta": 96.46}, "sites": [["Os", "4e", 0, 0.1751, 0.25], ["C", "8f", 0.1146, 0.3451, 0.9228], ["C", "8f", 0.1556, 0.4617, 0.1472], ["C", "8f", 0.1936, 0.4021, 0.0227], ["C", "8f", 0.2021, 0.3095, 0.8241], ["N", "4e", 0, 0.2838, 0.25], ["N", "8f", 0.1721, 0.1581, 0.1381], ["N", "8f", 0.1792, 0.1029, 0.0165], ["H", "8f", 0.0077, 0.3317, 0.9239], ["H", "8f", 0.0452, 0.4659, 0.1397], ["H", "8f", 0.0952, 0.0699, 0.9662], ["H", "8f", 0.1833, 0.2632, 0.7287], ["H", "8f", 0.1943, 0.4368, 0.2624], ["H", "8f", 0.198, 0.4719, 0.6353], ["Cl", "4e", 0, 0.0026, 0.25], ["Cl", "8f", 0.1348, 0.154, 0.4896]], "relaxed_in": "r²SCAN+rVV10", "starting_structure": "a measured one from the Crystallography Open Database"}, "values": {"sites": {"Os": {"isomer_shift_mm_per_s": -0.79, "quadrupole_coupling_mm_per_s": 27.36, "Vzz_1e21_V_per_m2": 38.4, "asymmetry": 0.77, "Vzz_axis": "along b (towards a neighbouring N)"}}}, "ground_state": {"method": "r²SCAN+rVV10", "program": "dft", "energy_above_hull_meV_per_atom": 285, "magnetic_order": "none"}, "notes_on_the_results": {"notes": ["By Löwdin's projections in the DFT code, Os's d orbitals hold 6.16 electrons, and dxy + dx²−y² − (dxz + dyz)/2 − dz² is +0.65, with z along the axis of Vzz. These counts move charge from anions to cations, so they compare only between sites with like neighbours, and to about 0.03 electron. A positive imbalance makes Vzz more positive, but uneven p orbitals, which aren't counted, often outweigh it.", "The remaining notes are on the crystal's structure and ground state.", "Its volume ends 6% smaller than in the measured structure from which it began. The calculation leaves out thermal and zero-point expansion."]}, "run_times": {"this_property": ["r²SCAN+rVV10 single point with electric field gradients (58 atoms, 72 k-points): 77 s on 4 vCPUs (Intel Xeon).", "r²SCAN+rVV10 single point (58 atoms, 72 k-points): 32 s on 16 vCPUs (AMD EPYC).", "Together these used 14 vCPU-minutes."]}}